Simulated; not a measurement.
{"formula": "MgAl2O4", "space_group": "Fd-3m", "property": "a dopant's or impurity's charge states, levels and formation energy", "of": {"defect": "Ru on Mg's site"}, "series": ["Guests on Mg's site in MgAl2O4 (Fd-3m)", "Ru on Mg's site in different crystals"], "results": {"r²SCAN": {"method": {"name": "r²SCAN supercell at one k-point, searched from several starting structures in PBEsol, corrected for its size, and set against HSE06's band edges, with the energies of the states that are stable or nearly so from a larger supercell of 182 atoms", "program": "VASP 6.6.1 for the supercells and the alignment of the band edges, and our DFT code for the host's permittivities, gap in HSE06 and competing phases, with our own scripts for the search, the relaxations and the size correction", "known_error": "As it's run here, against 33 measured levels of 4d and 5d metals on a site (21 in Si or Ge), this method was 0.18 eV off on average, or 14% of the gap (35% at worst), and mostly too high, where guessing mid-gap is 26% off. Any that it didn't find in the gap (5) count as at its edge. That passed our mark. The tests of the method as it's run here weren't blind: the calculation, and our rules for which values count, were refined after results on those cases had been seen, though nothing was fitted to them. Formation energies were checked only for 8 interstitial 3d metals in Si, and were 0.43 eV (16%) from measured ones on average, and mostly too low.", "formation_energies": "They are VASP's, all lowered by 0.11 eV, which is our DFT code's difference from it on single points at a charge of +1, each with its own elements. That is because VASP's PAW files here are lighter. At a charge of +4 the shifted energy still lies about 0.30 eV above our DFT code's."}, "values": {"host_band_gap_in_HSE06_eV": 7.18, "stable_charges": [4, 3, 2, 1, 0, -1, -2], "transition_levels": [{"charges": "+4/+3", "above_valence_band_eV": 0.09, "below_conduction_band_eV": 7.09}, {"charges": "+3/+2", "above_valence_band_eV": 0.8, "below_conduction_band_eV": 6.39}, {"charges": "+2/+1", "above_valence_band_eV": 2.43, "below_conduction_band_eV": 4.75}, {"charges": "+1/0", "above_valence_band_eV": 3.62, "below_conduction_band_eV": 3.57}, {"charges": "0/-1", "above_valence_band_eV": 5.51, "below_conduction_band_eV": 1.67}, {"charges": "-1/-2", "above_valence_band_eV": 7.15, "below_conduction_band_eV": 0.04}], "formation_energy_with_fermi_level_at_valence_band_top_eV": {"+4": -3.75, "+3": -3.66, "+2": -2.87, "+1": -0.43, "0": 3.18, "-1": 8.69, "-2": 15.84, "-3": 23.22, "-4": 30.98}, "formation_energy_with_fermi_level_in_mid_gap_eV": 3.16, "growth_for_these_energies": {"favours_the_defect": "most", "chemical_potentials_from_elements_at_0_K_eV": {"Ru": 0.0, "Mg": -4.45}, "in_equilibrium_with": ["elemental Ru", "solid RuO₂ from the Materials Project", "solid Al₂O₃ from the Materials Project"]}, "unpaired_electrons": {"+4": 2, "+3": 1, "+2": 0, "+1": 5, "0": 4, "-1": 3, "-2": 2}}, "bader_charges": {"method": "Bader's partition of r²SCAN's density in our DFT code, on VASP's structures and spins, in units of e. They are usually much smaller than formal charges.", "by_the_cell's_charge": {"+4": {"guest": 2.16, "atom_that_it_replaces": 1.75, "nearest_neighbours": [{"element": "O", "count": 4, "mean_charge": -1.1, "in_the_perfect_crystal": -1.73}]}, "+3": {"guest": 1.96, "atom_that_it_replaces": 1.75, "nearest_neighbours": [{"element": "O", "count": 4, "mean_charge": -1.22, "in_the_perfect_crystal": -1.73}]}, "+2": {"guest": 1.74, "atom_that_it_replaces": 1.75, "nearest_neighbours": [{"element": "O", "count": 4, "mean_charge": -1.36, "in_the_perfect_crystal": -1.73}]}, "+1": {"guest": 1.64, "atom_that_it_replaces": 1.75, "nearest_neighbours": [{"element": "O", "count": 4, "mean_charge": -1.52, "in_the_perfect_crystal": -1.73}]}, "0": {"guest": 1.2, "atom_that_it_replaces": 1.75, "nearest_neighbours": [{"element": "O", "count": 4, "mean_charge": -1.61, "in_the_perfect_crystal": -1.73}]}, "−1": {"guest": 0.63, "atom_that_it_replaces": 1.75, "nearest_neighbours": [{"element": "O", "count": 4, "mean_charge": -1.66, "in_the_perfect_crystal": -1.73}]}, "−2": {"guest": -0.08, "atom_that_it_replaces": 1.75, "nearest_neighbours": [{"element": "O", "count": 2, "mean_charge": -1.61, "in_the_perfect_crystal": -1.73}]}}}, "second_code": {"method": "Our DFT code repeated the stable states in r²SCAN as single points on VASP's structures and spins, with its own PAW files and its own energies of the elements. It then searched each for a lower electronic state, with the spin free and the atoms held. The structures, the band edges, any change in a larger supercell and any hydrogen-like estimate are taken from the first calculation, so those aren't checked.", "levels_above_valence_band": {"(+4/+3)": {"VASP_eV": 0.09, "dft_eV": 0.18, "difference_as_percent_of_the_gap": 1.4}, "(+3/+2)": {"VASP_eV": 0.8, "dft_eV": 0.9, "difference_as_percent_of_the_gap": 1.5}, "(+2/+1)": {"VASP_eV": 2.43, "dft_eV": 2.52, "difference_as_percent_of_the_gap": 1.3}, "(+1/0)": {"VASP_eV": 3.62, "dft_eV": 3.58, "difference_as_percent_of_the_gap": -0.4}, "(0/−1)": {"VASP_eV": 5.51, "dft_eV": 5.48, "difference_as_percent_of_the_gap": -0.5}, "(−1/−2)": {"VASP_eV": 7.15, "dft_eV": 7.13, "difference_as_percent_of_the_gap": -0.3}}, "formation_energy_from_the_elements_in_mid_gap": {"VASP_eV": 7.71, "dft_eV": 7.6, "difference_as_percent": -1.4}, "search_by_charge": {"+4": "It found no state more than 0.05 eV lower.", "+3": "It found no state more than 0.05 eV lower.", "+2": "It found no state more than 0.05 eV lower.", "+1": "It found no state more than 0.05 eV lower.", "0": "It found no state more than 0.05 eV lower.", "−1": "It found no state more than 0.05 eV lower.", "−2": "It found no state more than 0.05 eV lower."}}, "g0w0": {"method": "Our DFT code ran G₀W₀ from r²SCAN, without spin–orbit coupling, on the host's own cell, with a k-mesh of 3×3×3, and on the defect's closed shells, with the supercell's 84 sites and one k-point. A closed shell's quasiparticle gives the level with the atoms held, and our own code corrects that for the cell's size, taking its charge as a point. VASP's energy of the relaxation that follows is added where an electron leaves, and subtracted where one arrives. A level that takes several electrons at once is the mean of its steps. These levels weren't converged in the cell's size or checked against measurements, and a d or f level can depend strongly on the functional from which G₀W₀ starts.", "host's_gap_eV": 8.76, "levels": {"(+3/+2)": {"r²SCAN's_level_as_percent_of_HSE06's_gap": 11, "G₀W₀'s_level_above_its_valence_band_eV": 1.45, "as_percent_of_its_gap": 16, "steps": [{"from_charge": 2, "to_charge": 3, "G₀W₀'s_level_with_the_atoms_held_eV": 0.61, "r²SCAN's_relaxation_energy_eV": 0.89, "change_in_a_larger_supercell_eV": -0.05}]}}}}, "HSE06": {"method": {"name": "HSE06 supercell at one k-point, with the atoms relaxed from where r²SCAN left them after a search in PBEsol, and corrected for its size, with r²SCAN's changes of energy in a larger supercell of 182 atoms", "program": "Our DFT code, after the semilocal runs in VASP 6.6.1, with our own scripts for the search, the relaxations and the size correction", "known_error": "As it's run here, against 33 measured levels of 4d and 5d metals on a site (21 in Si or Ge), this method was 0.12 eV off on average, or 10% of the gap (32% at worst), and mostly too high, where guessing mid-gap is 26% off. Any that it didn't find in the gap (6) count as at its edge. That passed our mark. The tests of the method as it's run here weren't blind: the calculation, and our rules for which values count, were refined after results on those cases had been seen, though nothing was fitted to them."}, "values": {"host_band_gap_eV": 7.18, "stable_charges": [3, 2, 1, 0, -1], "transition_levels": [{"charges": "+3/+2", "above_valence_band_eV": 0.5, "below_conduction_band_eV": 6.68}, {"charges": "+2/+1", "above_valence_band_eV": 2.4, "below_conduction_band_eV": 4.78}, {"charges": "+1/0", "above_valence_band_eV": 3.28, "below_conduction_band_eV": 3.91}, {"charges": "0/-1", "above_valence_band_eV": 5.4, "below_conduction_band_eV": 1.79}], "capture_of_a_carrier": {"charge_before": 1, "captures": "electron", "zero_phonon_line_eV": 3.91, "relaxation_energy_eV": 1.01, "mean_phonon_energy_meV": 94, "huang_rhys_factor": 10.8, "classical_barrier_to_nonradiative_capture_eV": 2.07, "emission_peak_if_radiative_eV": 2.89, "emission_width_at_300_K_eV": 0.75}}}, "DD-RSH-CAM": {"method": {"name": "DD-RSH-CAM supercell at one k-point, with the atoms relaxed from where r²SCAN left them after a search in PBEsol, and corrected for its size, with r²SCAN's changes of energy in a larger supercell of 182 atoms", "program": "Our DFT code, after the semilocal runs in VASP 6.6.1, with our own scripts for the search, the relaxations and the size correction", "known_error": "As it's run here, against 31 measured levels of 4d and 5d metals on a site (21 in Si or Ge), this method was 0.17 eV off on average, or 13% of the gap (32% at worst), and mostly too high, where guessing mid-gap is 25% off. Any that it didn't find in the gap (6) count as at its edge. That passed our mark. It gave no value for 2 more. The tests of the method as it's run here weren't blind: the calculation, and our rules for which values count, were refined after results on those cases had been seen, though nothing was fitted to them."}, "values": {"host_band_gap_eV": 9.23, "stable_charges": [4, 3, 2, 1, 0, -1, -3], "further_charges_may_be_stable": true, "transition_levels": [{"charges": "+4/+3", "above_valence_band_eV": 0.92, "below_conduction_band_eV": 8.31}, {"charges": "+3/+2", "above_valence_band_eV": 1.54, "below_conduction_band_eV": 7.69}, {"charges": "+2/+1", "above_valence_band_eV": 2.88, "below_conduction_band_eV": 6.35}, {"charges": "+1/0", "above_valence_band_eV": 4.62, "below_conduction_band_eV": 4.61}, {"charges": "0/-1", "above_valence_band_eV": 6.95, "below_conduction_band_eV": 2.28}, {"charges": "-1/-3", "above_valence_band_eV": 9.06, "below_conduction_band_eV": 0.17}], "capture_of_a_carrier": {"charge_before": 0, "captures": "hole", "zero_phonon_line_eV": 4.62, "relaxation_energy_eV": 1.05, "mean_phonon_energy_meV": 93, "huang_rhys_factor": 11.3, "classical_barrier_to_nonradiative_capture_eV": 3.05, "emission_peak_if_radiative_eV": 3.58, "emission_width_at_300_K_eV": 0.75}}}}, "formation_energy_from_the_elements_in_mid_gap": {"about": "The guest comes from its element at 0 K, and any atom that it replaces returns to its own, so no compound limits their chemical potentials. The Fermi level is in the middle of HSE06's gap, and each method has its own lowest charge there. The elements have r²SCAN's structures and magnetic orders in each method, but for weak moments and moves worth under 0.05 eV, and any change that r²SCAN found in a larger supercell is added in each. Unless it's noted otherwise, the r²SCAN and rev-vdW-DF2 values are VASP's, shifted by our DFT code's difference from it on single points in r²SCAN. The HSE06 value comes from the same code and supercells as its levels, with no dispersion forces. The rev-vdW-DF2 value comes from single points in VASP on r²SCAN's structures and spins, at each charge within 0.5 eV of the lowest in r²SCAN. HSE06's and rev-vdW-DF2's formation energies haven't been checked against measurements. The charge in mid-gap is +1 in r²SCAN, 0 in HSE06, 0 in rev-vdW-DF2. HSE06's value rests on elemental Ru, and a hybrid is poorly suited to a metal with partly filled d bands.", "r²SCAN": {"program": "VASP, shifted towards our DFT code", "charge": 1, "energy_eV": 7.6}, "HSE06": {"program": "our DFT code", "charge": 0, "energy_eV": 6.84, "by_charge_with_fermi_level_at_valence_band_top_eV": {"+3": 0.66, "+2": 1.16, "+1": 3.56, "0": 6.84, "−1": 12.23}}, "rev-vdW-DF2": {"program": "VASP, shifted towards our DFT code", "charge": 0, "energy_eV": 8.34}, "agreement": {"on_the_sign": "they agree", "spread_eV": 1.5, "spread_as_percent_of_the_mean_size": 20}}, "explaining_quantities": {"about": "These are for the first supercell, and the charges that came out stable, except those whose energy is only an estimate. Each functional relaxes from the last one's structure, and stops once it's predicted to gain under 8 meV more (16 in r²SCAN, after its first step), so distances may be a few hundredths of an Å off its own minimum, or still the last one's. One k-point can split bonds that should be equal, by as much as 6% for a soft centre in a narrow gap, and so a splitting of that size doesn't show a real distortion. A guest's move off its site may be false too. Orbitals are Kohn–Sham ones at the supercell's one k-point, which misses the band edges, and count from that functional's own valence-band top with no correction for the cell's charge, so they aren't transition levels. The nearest atoms needn't all be bonded.", "host_band_edges_on_r²SCAN's_structure_with_the_mean_potentials_aligned": {"r²SCAN": {"valence_band_top_eV": 0.0, "conduction_band_bottom_eV": 6.2}, "HSE06": {"valence_band_top_eV": -0.86, "conduction_band_bottom_eV": 6.32}}, "host_static_permittivity_in_r²SCAN_principal_values": [8.0, 8.0, 8.0], "r²SCAN": {"moments_and_shares": "within VASP's atomic spheres", "by_charge": {"+4": {"no_atom_moved_in_this_functional": true, "nearest_atoms_Å": {"O": [1.79, 1.79, 1.79, 1.79]}, "guest_off_its_site_Å": 0.01, "largest_move_of_a_host_atom_Å": 0.16, "the_cell's_moment_μB": 2, "moment_on_the_guest_μB": 1.09, "highest_filled_orbital": {"eV": -0.09, "percent_on_the_guest": 1}, "lowest_empty_orbital": {"eV": 0.65, "percent_on_the_guest": 59}}, "+3": {"nearest_atoms_Å": {"O": [1.84, 1.84, 1.85, 1.85]}, "guest_off_its_site_Å": 0.01, "largest_move_of_a_host_atom_Å": 0.11, "the_cell's_moment_μB": 1, "moment_on_the_guest_μB": 0.63, "highest_filled_orbital": {"eV": 0.75, "percent_on_the_guest": 62}, "lowest_empty_orbital": {"eV": 1.02, "percent_on_the_guest": 65}}, "+2": {"no_atom_moved_in_this_functional": true, "nearest_atoms_Å": {"O": [1.89, 1.9, 1.89, 1.9]}, "guest_off_its_site_Å": 0.01, "largest_move_of_a_host_atom_Å": 0.08, "the_cell's_moment_μB": 0, "highest_filled_orbital": {"eV": 1.09, "percent_on_the_guest": 68}, "lowest_empty_orbital": {"eV": 2.82, "percent_on_the_guest": 70}}, "+1": {"nearest_atoms_Å": {"O": [2.01, 2.01, 2.01, 2.01]}, "guest_off_its_site_Å": 0.0, "largest_move_of_a_host_atom_Å": 0.07, "the_cell's_moment_μB": 5, "moment_on_the_guest_μB": 3.78, "highest_filled_orbital": {"eV": 1.16, "percent_on_the_guest": 54}, "lowest_empty_orbital": {"eV": 2.8, "percent_on_the_guest": 86}}, "0": {"nearest_atoms_Å": {"O": [2.08, 2.08, 2.08, 2.08]}, "guest_off_its_site_Å": 0.0, "largest_move_of_a_host_atom_Å": 0.14, "the_cell's_moment_μB": 4, "moment_on_the_guest_μB": 3.23, "highest_filled_orbital": {"eV": 3.35, "percent_on_the_guest": 90}, "lowest_empty_orbital": {"eV": 4.01, "percent_on_the_guest": 91}}, "-1": {"nearest_atoms_Å": {"O": [2.13, 2.13, 2.13, 2.14]}, "guest_off_its_site_Å": 0.01, "largest_move_of_a_host_atom_Å": 0.2, "the_cell's_moment_μB": 3, "moment_on_the_guest_μB": 2.44, "highest_filled_orbital": {"eV": 4.91, "percent_on_the_guest": 93}, "lowest_empty_orbital": {"eV": 6.75, "percent_on_the_guest": 82}}, "-2": {"nearest_atoms_Å": {"O": [2.01, 2.5, 2.5]}, "guest_off_its_site_Å": 0.72, "largest_move_of_a_host_atom_Å": 1.01, "the_cell's_moment_μB": 2, "moment_on_the_guest_μB": 1.77, "highest_filled_orbital": {"eV": 4.44, "percent_on_the_guest": 88}, "lowest_empty_orbital": {"eV": 5.73, "percent_on_the_guest": 85}}}}, "HSE06": {"moments_and_shares": "Hirshfeld's and Voronoi's, in our DFT code", "by_charge": {"+3": {"nearest_atoms_Å": {"O": [1.81, 1.82, 1.82, 1.82]}, "guest_off_its_site_Å": 0.01, "largest_move_of_a_host_atom_Å": 0.13, "the_cell's_moment_μB": 1, "moment_on_the_guest_μB": 0.63, "highest_filled_orbital": {"eV": 0.52, "percent_on_the_guest": 45}, "lowest_empty_orbital": {"eV": 2.32, "percent_on_the_guest": 56}}, "+2": {"nearest_atoms_Å": {"O": [1.87, 1.88, 1.88, 1.88]}, "guest_off_its_site_Å": 0.01, "largest_move_of_a_host_atom_Å": 0.08, "the_cell's_moment_μB": 0, "highest_filled_orbital": {"eV": 0.93, "percent_on_the_guest": 52}, "lowest_empty_orbital": {"eV": 4.28, "percent_on_the_guest": 58}}, "+1": {"nearest_atoms_Å": {"O": [2.0, 2.0, 2.0, 2.0]}, "guest_off_its_site_Å": 0.0, "largest_move_of_a_host_atom_Å": 0.06, "the_cell's_moment_μB": 5, "moment_on_the_guest_μB": 3.75, "highest_filled_orbital": {"eV": 1.1, "percent_on_the_guest": 43}, "lowest_empty_orbital": {"eV": 4.17, "percent_on_the_guest": 76}}, "0": {"nearest_atoms_Å": {"O": [2.06, 2.06, 2.06, 2.06]}, "guest_off_its_site_Å": 0.0, "largest_move_of_a_host_atom_Å": 0.12, "the_cell's_moment_μB": 4, "moment_on_the_guest_μB": 3.21, "highest_filled_orbital": {"eV": 3.08, "percent_on_the_guest": 78}, "lowest_empty_orbital": {"eV": 5.66, "percent_on_the_guest": 80}}, "-1": {"nearest_atoms_Å": {"O": [2.12, 2.12, 2.12, 2.12]}, "guest_off_its_site_Å": 0.01, "largest_move_of_a_host_atom_Å": 0.18, "the_cell's_moment_μB": 3, "moment_on_the_guest_μB": 2.42, "highest_filled_orbital": {"eV": 4.83, "percent_on_the_guest": 81}, "lowest_empty_orbital": {"eV": 7.9, "percent_on_the_guest": 5}}}}, "DD-RSH-CAM": {"moments_and_shares": "Hirshfeld's and Voronoi's, in our DFT code", "nearest_atoms_of_the_replaced_atom_Å": {"O": [1.95, 1.95, 1.95, 1.95]}, "by_charge": {"+4": {"nearest_atoms_Å": {"O": [1.73, 1.73, 1.73, 1.73]}, "guest_off_its_site_Å": 0.0, "largest_move_of_a_host_atom_Å": 0.22, "the_cell's_moment_μB": 2, "moment_on_the_guest_μB": 1.21, "highest_filled_orbital": {"eV": -0.12, "percent_on_the_guest": 0}, "lowest_empty_orbital": {"eV": 4.44, "percent_on_the_guest": 54}}, "+3": {"nearest_atoms_Å": {"O": [1.79, 1.8, 1.8, 1.8]}, "guest_off_its_site_Å": 0.01, "largest_move_of_a_host_atom_Å": 0.16, "the_cell's_moment_μB": 1, "moment_on_the_guest_μB": 0.69, "highest_filled_orbital": {"eV": 0.5, "percent_on_the_guest": 40}, "lowest_empty_orbital": {"eV": 4.86, "percent_on_the_guest": 60}}, "+2": {"nearest_atoms_Å": {"O": [1.87, 1.87, 1.87, 1.87]}, "guest_off_its_site_Å": 0.0, "largest_move_of_a_host_atom_Å": 0.08, "the_cell's_moment_μB": 0, "highest_filled_orbital": {"eV": 0.68, "percent_on_the_guest": 44}, "lowest_empty_orbital": {"eV": 6.74, "percent_on_the_guest": 59}}, "+1": {"nearest_atoms_Å": {"O": [2.0, 2.0, 2.0, 2.0]}, "guest_off_its_site_Å": 0.0, "largest_move_of_a_host_atom_Å": 0.05, "the_cell's_moment_μB": 5, "moment_on_the_guest_μB": 3.92, "highest_filled_orbital": {"eV": 0.72, "percent_on_the_guest": 33}, "lowest_empty_orbital": {"eV": 6.88, "percent_on_the_guest": 77}}, "0": {"nearest_atoms_Å": {"O": [2.07, 2.07, 2.07, 2.07]}, "guest_off_its_site_Å": 0.0, "largest_move_of_a_host_atom_Å": 0.13, "the_cell's_moment_μB": 4, "moment_on_the_guest_μB": 3.33, "highest_filled_orbital": {"eV": 3.05, "percent_on_the_guest": 78}, "lowest_empty_orbital": {"eV": 8.5, "percent_on_the_guest": 79}}, "-1": {"nearest_atoms_Å": {"O": [2.13, 2.13, 2.13, 2.13]}, "guest_off_its_site_Å": 0.0, "largest_move_of_a_host_atom_Å": 0.19, "the_cell's_moment_μB": 3, "moment_on_the_guest_μB": 2.51, "highest_filled_orbital": {"eV": 5.01, "percent_on_the_guest": 82}, "lowest_empty_orbital": {"eV": 10.02, "percent_on_the_guest": 4}}, "-3": {"nearest_atoms_Å": {"O": [2.05, 2.58], "Al": [2.4]}, "guest_off_its_site_Å": 0.77, "largest_move_of_a_host_atom_Å": 1.07, "the_cell's_moment_μB": 1, "moment_on_the_guest_μB": 0.97, "highest_filled_orbital": {"eV": 5.52, "percent_on_the_guest": 70}, "lowest_empty_orbital": {"eV": 10.22, "percent_on_the_guest": 2}}}}}, "structure": {"host": {"relaxed_in": "r²SCAN", "relaxed_by": "our DFT code", "origin_choice": 2, "cell": {"a": 8.085}, "sites": [["Mg", "8a", 0.125, 0.125, 0.125], ["Al", "16d", 0.5, 0.5, 0.5], ["O", "32e", 0.2636, 0.2636, 0.2636]], "starting_structure": "a measured one from the Crystallography Open Database"}, "defect_in_r²SCAN": {"supercell_vectors_Å": [[-8.085, -4.042, 4.042], [-4.042, 4.042, 8.085], [-4.042, 8.085, -4.042]], "the_16_nearest_atoms_from_the_guest_by_charge_Å": {"+4": [["O", -1.02, 1.04, -1.03], ["O", 1.03, 1.05, 1.02], ["O", 1.04, -1.04, -1.02], ["O", -1.02, -1.04, 1.04], ["O", -3.12, 0.88, 0.89], ["O", 0.89, 0.88, -3.13], ["O", -3.13, -0.89, -0.88], ["O", 0.87, -0.86, 3.14], ["O", 3.14, -0.86, 0.87], ["O", -0.88, -0.89, -3.13], ["O", -0.89, 3.16, 0.88], ["O", 0.88, 3.16, -0.89], ["O", -0.89, -3.17, -0.89], ["O", -0.91, 0.92, 3.16], ["O", 3.16, 0.92, -0.91], ["O", 0.9, -3.17, 0.9]], "+3": [["O", -1.07, 1.04, -1.07], ["O", 1.08, 1.04, 1.07], ["O", 1.08, -1.07, -1.05], ["O", -1.05, -1.07, 1.08], ["O", -3.12, 0.88, 0.89], ["O", 0.89, 0.88, -3.13], ["O", -3.12, -0.91, -0.88], ["O", -0.89, 3.13, 0.89], ["O", -0.88, -0.91, -3.13], ["O", 0.89, 3.13, -0.89], ["O", 0.88, -0.89, 3.15], ["O", 3.15, -0.89, 0.88], ["O", -0.89, 0.9, 3.15], ["O", 3.16, 0.9, -0.9], ["O", -0.89, -3.17, -0.89], ["Al", -1.0, 3.12, -1.0]], "+2": [["O", -1.09, 1.09, -1.09], ["O", 1.1, 1.09, 1.09], ["O", -1.08, -1.1, 1.1], ["O", 1.1, -1.1, -1.08], ["O", -3.12, 0.89, 0.9], ["O", -3.12, -0.9, -0.89], ["O", 0.9, 0.89, -3.12], ["O", -0.88, -0.9, -3.13], ["O", -0.89, 3.14, 0.9], ["O", 0.9, 3.14, -0.89], ["O", 0.9, -0.89, 3.15], ["O", 3.15, -0.89, 0.9], ["Al", -3.09, 1.0, -1.0], ["Al", -1.0, 1.0, -3.09], ["Al", -3.08, -1.01, 1.01], ["O", -0.9, 0.9, 3.15]], "+1": [["O", 1.16, -1.16, -1.16], ["O", -1.16, -1.16, 1.16], ["O", 1.16, 1.17, 1.16], ["O", -1.16, 1.16, -1.16], ["O", -3.14, 0.89, 0.9], ["O", 0.9, 0.89, -3.14], ["O", -3.14, -0.9, -0.89], ["O", 0.89, -0.89, 3.14], ["O", -0.89, -0.9, -3.14], ["O", 3.14, -0.89, 0.89], ["O", -0.9, 0.9, 3.14], ["O", -0.89, -3.14, -0.89], ["O", 3.14, 0.9, -0.9], ["O", 0.9, -3.14, 0.9], ["O", 0.89, 3.14, -0.89], ["O", -0.89, 3.14, 0.89]], "0": [["O", 1.19, 1.22, 1.19], ["O", 1.19, -1.21, -1.2], ["O", -1.2, -1.21, 1.19], ["O", -1.19, 1.22, -1.19], ["O", -0.89, -3.14, -0.89], ["Al", 1.02, 1.03, 3.06], ["O", 0.89, -3.14, 0.89], ["O", -0.89, 0.89, 3.14], ["O", 3.14, 0.89, -0.89], ["Al", 3.06, -1.03, -1.02], ["Al", -1.02, -1.03, 3.06], ["Al", 3.06, 1.03, 1.02], ["Al", -1.02, 1.03, -3.06], ["Al", -3.06, 1.03, -1.02], ["O", 0.9, -0.89, 3.14], ["O", 3.14, -0.89, 0.9]], "-1": [["O", -1.23, 1.23, -1.22], ["O", 1.23, 1.23, 1.23], ["O", -1.23, -1.23, 1.24], ["O", 1.24, -1.23, -1.23], ["Al", -1.02, 1.02, -3.05], ["Al", -3.05, 1.02, -1.02], ["Al", -1.02, -3.05, 1.03], ["Al", 1.03, -3.05, -1.02], ["Al", 3.05, 1.02, 1.03], ["Al", 1.03, 1.02, 3.05], ["Al", -1.02, -1.03, 3.06], ["Al", 3.06, -1.03, -1.02], ["Al", -1.02, 3.06, -1.02], ["O", -0.89, -3.15, -0.89], ["Al", 1.03, 3.06, 1.04], ["Al", 1.04, -1.03, -3.06]], "-2": [["O", -1.36, -0.44, -1.36], ["O", 1.36, 0.58, 1.36], ["O", -1.08, -1.86, 1.27], ["O", 1.27, -1.86, -1.08], ["Al", -0.75, 2.29, -0.76], ["Mg", -1.8, 1.23, 1.95], ["Mg", 1.95, 1.23, -1.8], ["O", 1.17, 2.62, -0.67], ["O", -0.67, 2.62, 1.17], ["Al", 1.23, 2.51, 1.23], ["Al", -2.98, 0.18, -0.91], ["Al", -0.91, 0.18, -2.98], ["O", -3.12, 0.13, 1.01], ["O", 1.01, 0.13, -3.12], ["O", -0.76, 0.22, 3.27], ["O", 3.27, 0.22, -0.76]]}}}, "notes": {"on all the methods": ["Charges from +4 to −4 were calculated, in a supercell of 84 atoms whose images lie 9.9 Å apart. There, at one mean-value k-point, away from Γ, VASP relaxed 98 defect structures with PBEsol, and then, with r²SCAN, the best at each charge that the defect held. A relaxation stops, often at its first step in the second functional, once it is predicted to gain under 4 meV more in the first or 8 meV in the second (16 after its first step), and that gain is counted. One that runs out of steps may have up to 50 meV left. The size correction (after Kumagai and Oba) uses a static permittivity of 8.0. Of the structures in PBEsol, 48 began from random distortions, at charges of +4, +3, +2, +1, 0, −1, −2 and −3. Where PBEsol left other forms near the best there, the lowest few were relaxed in r²SCAN too. Last, nine in PBEsol began from the best structure of a nearby charge. That stage found no clearly lower state that is counted.", "An electron that might trap itself beside it wasn't sought.", "Only the nearest neighbours are listed, so longer bonds may be left out.", "Every value leaves out spin–orbit coupling, which in r²SCAN hardly changes the host's gap.", "The host was relaxed with its symmetry kept. On a coarser k-mesh that both codes took, VASP's gap with the supercell's PAW files differs from our DFT code's in HSE06 by −0.018 eV (−0.3%), and in DD-RSH-CAM by −0.079 eV (−0.9%). The conduction-band bottom is set by our DFT code's gap, so depths below it from VASP's cells would change by as much against VASP's own.", "DD-RSH-CAM's share of exact exchange comes from the electronic permittivity in r²SCAN, and wasn't made self-consistent. Fitted to the screening in the random-phase approximation on r²SCAN's bands, its inverse range is 1.50 Å⁻¹.", "The search can still miss a lower structure. In 91 settled defects of a random sample, twelve further random starting structures at each charge that they held lowered the least energy at some Fermi level by over 0.1 eV in 11, in r²SCAN's first supercell. The median of those falls was 0.4 eV (17% of the gap), and the largest 1.9 eV. Counting unstable charges too, 27 of 424 states fell by over 0.1 eV. This record's values include no such further random structures.", "To scale any error here, 0.1 eV is 1.4% of this crystal's gap in HSE06. The tests and other runs of ours that the methods' notes cite mostly used earlier builds of the programs."], "on r²SCAN": ["Aligned by the mean electrostatic potential, HSE06's valence-band top lies 0.86 eV below r²SCAN's, and its conduction-band bottom 0.11 eV above r²SCAN's, whose gap is 6.20 eV with the supercell's settings. Unless it is said below, a deep level stays put while those edges move, so its depth changes by that edge's shift.", "With r²SCAN, VASP also relaxed the states that are stable or nearly so in a larger supercell, of 182 atoms whose images lie 12.8 Å apart, and corrected them likewise. That changed their energies by +0.04 eV at +4, +0.05 eV at +3, 0.00 eV at +2, +0.02 eV at +1, −0.02 eV at 0, −0.05 eV at −1, +0.20 eV at −2 and +0.22 eV at −3. The results include those changes, while the structures and the relaxation that follows a capture are the first cell's. Any other charge takes the change of the nearest one that was repeated. Counting from the valence-band top, the first cell alone gave (+4/+3) at 0.08 eV; (+3/+2) at 0.85 eV; (+2/+1) at 2.41 eV; (+1/0) at 3.66 eV; (0/−1) at 5.54 eV; (−1/−2) at 6.90 eV. A still larger cell might move (−1/−2) by up to as much again, either way.", "Of that relaxation, 0.46 eV is the correction for the cell's size, mostly for the ions' polarisation beyond it. The motion and its forces are only those within the cell. By the forces that set off that motion, the phonons' mean energy is 89 meV, and so the Huang–Rhys factor is 11. That makes the band 0.70 eV wide at half its height in the cold, and 0.73 eV at 300 K. The two states' parabolas cross 1.7 eV up, which is the classical barrier to capture without light. Any error in HSE06's gap passes into these energies. Stiff modes rule the phonons' mean energy, so the Huang–Rhys factor is a lower bound. This isn't the light of a transition within Ru's own d or f shells, which wasn't calculated. The hole is taken from its band's edge, though by this method it first traps itself in this crystal, by 0.67 eV, which would lower the zero-phonon line by as much. In our tests of an earlier version of this method in GaN, emission peaks were 0.15 to 0.9 eV too low, or 4 to 26% of its gap.", "Where Ru has a partly filled d or f shell, its levels are less sure, since r²SCAN misplaces such a shell. That near the valence-band top, and at so high a charge, (+4/+3) may not lie in the gap at all, given the error of the correction for the cell's size. That near the conduction-band bottom, and at so high a charge, (−1/−2) may not lie in the gap at all, given the error of the correction for the cell's size.", "O₂ is taken as no richer than at 1000 K and 1 bar, and all else is at 0 K. With the Fermi level less than 1.43 eV above the valence-band top its energy is below zero, so it would form until it had pushed the Fermi level back.", "At a charge of −3, where it isn't stable, the last carriers may be the band's own, which only so small a cell holds near the defect. The size correction reaches 4.4 eV in the first supercell, so the energy at a charge of +4, +3, −3 and −4 is less sure. The level (+4/+3) lies inside r²SCAN's own valence band, and would leave the gap if it moved with that edge to HSE06's. The level (+3/+2) lies inside r²SCAN's own valence band, and would leave the gap if it moved with that edge to HSE06's. The level (−1/−2) lies inside r²SCAN's own conduction band, and would leave the gap if it moved with that edge to HSE06's. By this method, the last hole at a charge of +4 and +3 is bound hardly more deeply, if at all, than one that traps itself in the perfect crystal, which gains 0.67 eV with its self-interaction avoided. So it may belong or pass to the host, and those charges may not be stable. Its structure at a charge of +4 and +3 isn't described here, and may differ by bonds that are broken or made. HSE06 often makes so wide a gap too narrow, by a few tenths of an eV or, in the widest, by over 2 eV, so levels may lie further from one edge or both than is given, and one just inside the true gap may be missed. The edges' error also passes into the formation energies of charged states, and of those with a shallow or localised carrier.", "The chemical potentials rest on energies at 0 K in r²SCAN, by our DFT code, of the elements, the host and any competing phases, each relaxed within its symmetry and searched for lower magnetic states in small cells. Those phases were picked from lists of known and predicted crystals by earlier calculations and learned potentials' estimates, so one may have been missed. Unmeasured cells that seem to be only the host with a little of the guest weren't counted."], "on HSE06": ["Our DFT code then relaxed the perfect cell and eleven of the defect's structures in HSE06, on the same lattice. The perfect cell's atoms hardly moved. The valence-band top and the gap of 7.18 eV are HSE06's by our DFT code for the crystal's own cell, whose atoms were relaxed likewise, but on a k-mesh and with its symmetry kept. That hardly changed the gap.", "At each structure's end our DFT code searched for a lower electronic state, with the net spin free. The atoms were held in that search, so it can miss a state that is lower only once they have moved. For the states that count it found none more than 0.03 eV lower.", "With r²SCAN, VASP also relaxed the states that are stable or nearly so in a larger supercell, of 182 atoms whose images lie 12.8 Å apart, and corrected them likewise. That changed their energies by +0.04 eV at +4, +0.05 eV at +3, 0.00 eV at +2, +0.02 eV at +1, −0.02 eV at 0, −0.05 eV at −1, +0.20 eV at −2 and +0.22 eV at −3. HSE06 wasn't run in that cell, and its energies at those charges are given the same changes. A still larger cell might move a level by up to as much again, either way. Any other charge takes the change of the nearest one that was repeated.", "As the Fermi level rises through the gap, the defect's charge goes from +3 to +2, then +1, then 0, then −1. (+3/+2) lies 0.50 eV above the valence-band top and 6.68 eV below the conduction-band bottom. (+2/+1) lies 2.40 eV above the valence-band top and 4.78 eV below the conduction-band bottom. (+1/0) lies 3.28 eV above the valence-band top and 3.91 eV below the conduction-band bottom. (0/−1) lies 5.40 eV above the valence-band top and 1.79 eV below the conduction-band bottom.", "The defect's own relaxation in HSE06 gained 0.12 eV at +4, 0.09 eV at +3, 0.02 eV at +2, 0.01 eV at +1, 0.02 eV at 0, 0.02 eV at −1, 0.02 eV at −2, 0.02 eV at −3 and 0.02 eV at −4.", "At a charge of +1 the defect can capture an electron from the conduction-band bottom, which frees 3.91 eV. The atoms then move, by 0.8 amu^½ Å in mass-weighted distance, and give 1.01 eV to phonons, so the emission peaks at 2.89 eV. Of that relaxation, 0.46 eV is the correction for the cell's size, mostly for the ions' polarisation beyond it. The motion and its forces are only those within the cell. By the forces that set off that motion, the phonons' mean energy is 94 meV, and so the Huang–Rhys factor is 11. That makes the band 0.73 eV wide at half its height in the cold, and 0.75 eV at 300 K. The two states' parabolas cross 2.1 eV up, which is the classical barrier to capture without light. Any error in HSE06's gap passes into these energies. Stiff modes rule the phonons' mean energy, so the Huang–Rhys factor is a lower bound. This isn't the light of a transition within Ru's own d or f shells, which wasn't calculated. This hybrid's light, as it's calculated here, wasn't checked against measurement.", "Where Ru has a partly filled d or f shell, its levels are less sure, since its starting structures and spins come from semilocal functionals, and a hybrid too can misplace such a shell.", "In the study in r²SCAN, the last hole at a charge of +3 is bound hardly more deeply, if at all, than one that traps itself in the perfect crystal, which gains 0.67 eV with its self-interaction avoided. So it may belong or pass to the host, and that charge may not be stable. HSE06 often makes so wide a gap too narrow, by a few tenths of an eV or, in the widest, by over 2 eV, so levels may lie further from one edge or both than is given, and one just inside the true gap may be missed."], "on DD-RSH-CAM": ["Our DFT code then relaxed the perfect cell and eleven of the defect's structures in DD-RSH-CAM, on the same lattice. The perfect cell's atoms moved by up to 0.01 Å, which gained 0.05 eV, and the defect's structures were given the same moves beforehand. The valence-band top and the gap of 9.24 eV are DD-RSH-CAM's by our DFT code for the crystal's own cell, whose atoms were relaxed likewise, but on a k-mesh and with its symmetry kept. That narrowed the gap by 0.02 eV. DD-RSH-CAM's share of exact exchange falls from 100% at short range to 34% at long range, which is the inverse of the crystal's electronic permittivity, and is half way between at 0.3 Å.", "At each structure's end our DFT code searched for a lower electronic state, with the net spin free. The atoms were held in that search, so it can miss a state that is lower only once they have moved. For the states that count it found none more than 0.03 eV lower.", "With r²SCAN, VASP also relaxed the states that are stable or nearly so in a larger supercell, of 182 atoms whose images lie 12.8 Å apart, and corrected them likewise. That changed their energies by +0.04 eV at +4, +0.05 eV at +3, 0.00 eV at +2, +0.02 eV at +1, −0.02 eV at 0, −0.05 eV at −1, +0.20 eV at −2 and +0.22 eV at −3. DD-RSH-CAM wasn't run in that cell, and its energies at those charges are given the same changes. A still larger cell might move a level by up to as much again, either way. Any other charge takes the change of the nearest one that was repeated.", "As the Fermi level rises through the gap, the defect's charge goes from +4 to +3, then +2, then +1, then 0, then −1, then −3. (+4/+3) lies 0.92 eV above the valence-band top and 8.31 eV below the conduction-band bottom. (+3/+2) lies 1.54 eV above the valence-band top and 7.69 eV below the conduction-band bottom. (+2/+1) lies 2.88 eV above the valence-band top and 6.35 eV below the conduction-band bottom. (+1/0) lies 4.62 eV above the valence-band top and 4.61 eV below the conduction-band bottom. (0/−1) lies 6.95 eV above the valence-band top and 2.28 eV below the conduction-band bottom. (−1/−3) lies 9.06 eV above the valence-band top and 0.17 eV below the conduction-band bottom. It takes more than one electron at once (negative U), and there the charge −2 lies 0.16 eV higher.", "That puts (+4/+3) 7.09 eV, (+3/+2) 6.39 eV, (+2/+1) 4.75 eV, (+1/0) 3.57 eV, (0/−1) 1.67 eV and (−1/−2) 0.04 eV below HSE06's conduction-band bottom.", "At a charge of 0, with four unpaired electrons and 83% of the atoms' spin on one Ru, it has 4 O at 2.07 Å, where Mg had 4 O at 1.95 Å. At a charge of +1, with five unpaired electrons and 78% of the atoms' spin on one Ru, it has 4 O at 2.00 Å, where Mg had 4 O at 1.95 Å. At a charge of −1, with three unpaired electrons and 84% of the atoms' spin on one Ru, it has 4 O at 2.13 Å, where Mg had 4 O at 1.95 Å. At a charge of +2, it has 4 O at 1.87 Å, where Mg had 4 O at 1.95 Å. At a charge of +3, with one unpaired electron and 68% of the atoms' spin on one Ru, it has 4 O at 1.79 Å, where Mg had 4 O at 1.95 Å.", "At a charge of −4 it can rearrange, but the best such structure that was found misses being stable by 0.21 eV where it comes nearest: it has 2 O at 1.99 to 2.06 Å, where Mg had 4 O at 1.95 Å (of which 2 O are now 2.62 Å away), and lies 0.8 Å off the site, and one O atom has moved 1.0 Å off its site.", "The defect's own relaxation in DD-RSH-CAM gained 0.42 eV at +4, 0.26 eV at +3, 0.09 eV at +2, 0.03 eV at +1, 0.02 eV at 0, 0.02 eV at −1, 0.06 eV at −2, 0.05 eV at −3 and 0.07 eV at −4.", "At a charge of 0 the defect can capture a hole from the valence-band top, which frees 4.62 eV. The atoms then move, by 0.9 amu^½ Å in mass-weighted distance, and give 1.05 eV to phonons, so the emission peaks at 3.58 eV. Of that relaxation, 0.48 eV is the correction for the cell's size, mostly for the ions' polarisation beyond it. The motion and its forces are only those within the cell. By the forces that set off that motion, the phonons' mean energy is 93 meV, and so the Huang–Rhys factor is 11. That makes the band 0.73 eV wide at half its height in the cold, and 0.75 eV at 300 K. The two states' parabolas cross 3.1 eV up, which is the classical barrier to capture without light. Any error in DD-RSH-CAM's gap passes into these energies. Stiff modes rule the phonons' mean energy, so the Huang–Rhys factor is a lower bound. This isn't the light of a transition within Ru's own d or f shells, which wasn't calculated. This hybrid's light, as it's calculated here, wasn't checked against measurement.", "Where Ru has a partly filled d or f shell, its levels are less sure, since its starting structures and spins come from semilocal functionals, and a hybrid too can misplace such a shell. That near the conduction-band bottom, and at so high a charge, (−1/−3) may not lie in the gap at all, given the error of the correction for the cell's size.", "In the study in r²SCAN, the last hole at a charge of +4 and +3 is bound hardly more deeply, if at all, than one that traps itself in the perfect crystal, which gains 0.67 eV with its self-interaction avoided. So it may belong or pass to the host, and those charges may not be stable. In our tests on oxides of Zn, Cd or main-group metals, DD-RSH-CAM's gap was usually wider than the measured one, in nine of them by 0.7 eV on average. So this gap may be too wide, and levels may lie nearer one edge or both than is given.", "No charge more positive than +4 was calculated, though it may reach one, so a level may be missing, and the formation energy too high."]}, "run_times": ["HSE06 single point, with a search for lower states, in our DFT code, 2 runs (84 atoms): 163 to 1,216 s each on 8 vCPUs (AMD EPYC, Intel Xeon).", "HSE06 relaxation, with a search for lower states, in our DFT code, 12 runs (84 atoms): 75 to 1,766 s each on 8 vCPUs (AMD EPYC, Intel Xeon).", "HSE06 band edges of the host in our DFT code (14 atoms): 12 s on 16 vCPUs (AMD EPYC).", "HSE06 relaxation of the host's own cell in our DFT code (14 atoms): 20 s on 8 vCPUs (AMD EPYC).", "HSE06 band edges of the host in our DFT code (14 atoms): 80 s on 8 vCPUs (Intel Xeon).", "DD-RSH-CAM single point, with a search for lower states, in our DFT code, 2 runs (84 atoms): 335 to 418 s each on 8 vCPUs (AMD EPYC).", "DD-RSH-CAM relaxation, with a search for lower states, in our DFT code, 12 runs (84 atoms): 305 to 5,865 s each on 8 vCPUs (AMD EPYC, Intel Xeon).", "DD-RSH-CAM band edges of the host in our DFT code (14 atoms): 18 s on 16 vCPUs (AMD EPYC).", "DD-RSH-CAM relaxation of the host's own cell in our DFT code (14 atoms): 108 s on 8 vCPUs (Intel Xeon).", "DD-RSH-CAM band edges of the host in our DFT code (14 atoms): 52 s on 8 vCPUs (AMD EPYC).", "HSE06 single point of a reference in our DFT code, 2 runs (2 atoms): 24 to 45 s each on 8 vCPUs (AMD EPYC).", "r²SCAN single point, with a search for lower states, in our DFT code, 8 runs (84 atoms): 34 to 226 s each on 8 vCPUs (AMD EPYC, Intel Xeon).", "r²SCAN single point of a reference in our DFT code, 2 runs (2 atoms): 4 to 10 s each on 8 vCPUs (AMD EPYC).", "G₀W₀ of the host in our DFT code (14 atoms): 7 s on 16 vCPUs (AMD EPYC).", "G₀W₀ of a doped supercell in our DFT code (84 atoms): 69 s on 16 vCPUs (Intel Xeon)."]}